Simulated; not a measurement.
{"subject": "InAs with Hg on 1.56% of the In sites (2.8×10²⁰ cm⁻³)", "series": ["Dopants on 1.56% of the In sites of InAs (2.8×10²⁰ cm⁻³)", "Hg on In in InAs"], "host": {"name": "InAs", "space_group": "F-43m", "conventional_vectors_ang": {"a": [6.082, 0.0, 0.0], "b": [0.0, 6.082, 0.0], "c": [0.0, 0.0, 6.082]}, "about": "Its lattice was relaxed beforehand in our DFT code, with r²SCAN+rVV10.", "conduction_edge_at": "Γ", "valence_edge_at": "Γ"}, "cell": {"about": "One neutral dopant in a periodic cell with the undoped lattice, so the dopants form an ordered array, all of them substitutional, with no pairs, clusters or compensating defects. It doesn't show whether so much can be dissolved, or how much of it would be active in a real sample. In particular, one neutral dopant can't form a negative DX centre by taking another's electron.", "formula": "In63As64Hg", "nearest_dopants_apart_ang": 17.2, "vectors_ang": [[0.0, 12.165, 12.165], [12.165, 0.0, 12.165], [12.165, 12.165, 0.0]]}, "structure": {"method": "r²SCAN in VASP 6.6.1 (our patched build), on a k-mesh of 3×3×3, through Γ, with our own optimiser. PBEsol first relaxed 6 starts with no symmetry in a cell of 64 atoms: the dopant on its site, with its neighbours moved out or in, with a bond broken in either of two ways, and shaken. r²SCAN then relaxed the lowest few there, each with the symmetry that it nearly had, and the best once more with no symmetry and a bond stretched. The lowest, and up to three others that might be lower at this concentration, were then relaxed in this cell. A form with less symmetry is taken only if it's lower by about 0.03 eV. In r²SCAN, a dopant whose valence differs from the replaced atom's began with a moment, and unless one is given lost it, or was lower without it. A hybrid's own relaxation, which wasn't run, might trap a carrier that this leaves free.", "site": "In site, beside 4 As", "point_group": "-43m", "keeps_the_site's_symmetry": true, "dopant's_move_ang": 0.0, "bonds_ang": ["As 2.628", "As 2.628", "As 2.628", "As 2.628"], "the_replaced_atom's_bonds_ang": ["As 2.634", "As 2.634", "As 2.634", "As 2.634"], "atoms_near_the_dopant_ang": ["Hg 0.000 0.000 0.000", "As 1.517 -1.517 -1.517", "As -1.517 1.517 -1.517", "As -1.517 -1.517 1.517", "As 1.517 1.517 1.517"]}, "lattice_strain": {"method": "r²SCAN in VASP 6.6.1 (our patched build): the doped cell's stress, less the undoped cell's and corrected for the plane waves' cutoff and the forces left on its atoms, over the host's stiffness. This is the strain that would free the cell, to first order, averaged over the dopant's orientations. It includes the free carriers' own effect. The bands below are at the undoped lattice, and the gap's further change is the undoped host's under this strain, in r²SCAN.", "known_error": "Against measured lattices, for 17 dopants in Si, Ge, diamond, GaAs, GaSb and two oxides, the median error in the strain over the dopants' density was 0.25 Å³, or 9%, with every sign right, which passed our check. In those oxides, Nb's in SrTiO₃ was 1% too large, and Sn's in In₂O₃ 37% too small. It has no layered host.", "mean_linear_strain_percent": -0.009, "linear_strain_over_the_dopants'_density_ang3": -0.33, "gap's_further_change_eV": 0.001}, "bands": {"method": "Each method is a self-consistent run in VASP 6.6.1 (our patched build) on the structure above, with a Gaussian smearing of 0.08 eV and no spin–orbit coupling. Our own script unfolds its orbitals by projecting them on the host's Bloch states. A doped cell's band edge is where most of the weight of the host's edge state has gone, so the dopant's own states may lie in the gap beyond it. Where the dopant splits degenerate states, an edge or valley is the mean of those that fold onto one k-point of the cell. Changes are from the same cell with no dopant, and an edge's own shift is against the mean potential at the cores of the host's atoms beyond the dopant's neighbours. A share on an atom is that of the weight within all the atoms' spheres. Carriers count as free where over half of their orbital (or 35%, if that gives a whole number of them) lies on the host's few states nearest the edge, or nearly all on its nearest dozen, and the edge itself holds some. Two filled orbitals that share one such state evenly count as one. The plane waves reach 330 eV, with the PAW files As_GW, Hg and In_d_GW. The undoped host's Fermi surface for that many carriers comes from fine k-meshes of its primitive cell, in the same method, at 0 K, and gives the rigid bands' values. The unfolded band's shift and slope at 4 pairs of k-points then give the values with the dopant, and those with the same carriers in a uniform background in its place. Those points lie away from the array's Bragg planes, on HSE06's surface for the nearest of 0.5, 1, 2 or 3 carriers in the cell. An ordered array also slows an orbital just by mixing in the host's states that it folds nearby, as a random alloy wouldn't. So the slope is divided by that which the same mixture of up to 14 of the nearest would have in the rigid bands. The Fermi level and the edges keep the array's repulsion between those states, except among nearly level ones, whose mean is taken. The optical mass is ne²/ε₀ωp², with ωp unscreened, so a measured plasma edge lies lower by about √ε∞. It has no enhancement by phonons. None of these functionals has the carriers' dynamical screening, which narrows a real doped crystal's gap, and only the hybrid has part of their exchange. The absorption edge is the lowest vertical transition that the carriers don't block, whether or not it's allowed, with no excitons or band tails. The band that holds no carriers is taken to shift as its edge does. The array folds host states near the valence edge onto each other, and the dopant's self-consistent potential mixes them. The scattering potential is the root-mean-square matrix element between those that first become nearly level, about 0.17 eV from the edge and 0.45 Å⁻¹ apart, times the cell's volume. Where a second band is nearly level at the same wavevector, the mean includes the element with it too, which may be zero by symmetry. In the Born approximation the rate of scattering between them goes as its square. It isn't a mobility, and says nothing of scattering between other states. It's left out where the dopant mixes them strongly with further levels.", "known_error": "The masses missed our check against measured plasma energies: for 10 pairs of host and dopant, HSE06's median error was 32%, and the meta-GGAs' 19 to 34%. In HSE06, Mo in In₂O₃ got no mass, and counts as a miss. P in Ge was within 1%, Sn in In₂O₃ about 10% too light, C in GaAs 45% too heavy, and Nb in SrTiO₃ 65% too light. Two labs' masses for Al in ZnO themselves differ by a factor of 1.8. The rise of the absorption edge, or of the Fermi level over the valence edge, missed our check: for 10 donors in oxides and GaN, HSE06's was always above the measured one, by a median of 0.24 eV, or 82%, and the meta-GGAs' by 0.23 to 0.29 eV. It had the right order in 39 of the 41 pairs of one lab's samples that differ by over 0.05 eV. The gap's narrowing by carriers missed our check: for Si in β-Ga₂O₃ and Zn in GaAs, HSE06 gave only about 12% of that inferred from measurements, and the meta-GGAs about 5%. In our tests on F in ZnO and Al in Si, a cutoff of 620 eV with finer grids moved the meta-GGAs' change of gap, Fermi level and mass by at most 1%. For Al in 54 atoms of Si, a finer k-mesh moved HSE06's by 3%, 1% and under 1%. The array's shape matters. For 147 dopants in two shapes of cell, scaled to one concentration, r²SCAN's change of gap differed by a median of 0.012 eV (28% of it), and for one in ten by over 0.04 eV, or more than its own size. Between two shapes of cell, for 120 donors and acceptors in r²SCAN, the dopant's effect on the Fermi level differed by a median of 0.006 eV (2% of its depth), and for one in ten by over 0.04 eV (9%). Its effect on the mass differed by under 4% of the mass for nine in ten. ", "r²SCAN, a meta-GGA": {"k_mesh": "3×3×3, through Γ", "spin": "It was run without spin.", "outcome": "Each dopant gives 1 free hole to the host's valence band, or 2.8×10²⁰ cm⁻³.", "gap_change_eV": -0.047, "conduction_edge": {"shift_eV": 0.018, "weight_kept_percent": 100, "on_the_dopant_percent": 0.6}, "valence_edge": {"shift_eV": 0.066, "weight_kept_percent": 93, "on_the_dopant_percent": 2.6}, "free_holes": {"with_the_dopant": {"fermi_level_below_the_valence_edge_eV": 0.111, "fermi_level_below_the_conduction_edge_eV": 0.192, "absorption_edge's_rise_eV": 0.174, "optical_mass_in_electron_masses": 0.474, "unscreened_plasma_energy_eV": 0.899}, "undoped_in_a_uniform_background": {"gap_change_eV": 0.005, "fermi_level_below_the_valence_edge_eV": 0.115, "absorption_edge's_rise_eV": 0.23, "optical_mass_in_electron_masses": 0.457, "unscreened_plasma_energy_eV": 0.916}, "undoped_with_rigid_bands": {"fermi_level_below_the_valence_edge_eV": 0.115, "absorption_edge's_rise_eV": 0.225, "optical_mass_in_electron_masses": 0.455, "unscreened_plasma_energy_eV": 0.917, "states_at_the_fermi_level_per_eV_cm3": 3.7e+21}, "rigid_bands'_change_with_spin_orbit_coupling": {"fermi_level's_depth_eV": 0.083, "optical_mass_percent": 22}}, "band_at_the_fermi_surface": {"slope_over_the_undoped_band's": 0.96, "at_each_pair_of_k_points": [0.96, 0.96, 0.96, 0.96], "with_only_the_seven_nearest_put_down_to_the_array": 0.95, "with_the_array's_own_slowing": 0.9, "weight_kept_percent": 89, "on_the_dopant_percent": 3.0, "mostly_in_its_shell": "d", "on_the_replaced_atom_when_undoped_percent": 0.4}, "scattering_potential_for_holes_eV_ang3": 71.0}, "TASK, a meta-GGA made for band gaps": {"k_mesh": "3×3×3, through Γ", "spin": "It was run without spin.", "outcome": "Each dopant gives 1 free hole to the host's valence band, or 2.8×10²⁰ cm⁻³.", "gap_change_eV": -0.058, "conduction_edge": {"shift_eV": 0.017, "weight_kept_percent": 100, "on_the_dopant_percent": 0.8}, "valence_edge": {"shift_eV": 0.074, "weight_kept_percent": 92, "on_the_dopant_percent": 2.9, "split_between": [{"shift_eV": -0.366, "weight_percent": 7}, {"shift_eV": 0.074, "weight_percent": 92}]}, "free_holes": {"with_the_dopant": {"fermi_level_below_the_valence_edge_eV": 0.114, "absorption_edge's_rise_eV": 0.161, "optical_mass_in_electron_masses": 0.463, "unscreened_plasma_energy_eV": 0.91}, "undoped_in_a_uniform_background": {"gap_change_eV": 0.006, "fermi_level_below_the_valence_edge_eV": 0.119, "absorption_edge's_rise_eV": 0.229, "optical_mass_in_electron_masses": 0.441, "unscreened_plasma_energy_eV": 0.932}, "undoped_with_rigid_bands": {"fermi_level_below_the_valence_edge_eV": 0.119, "absorption_edge's_rise_eV": 0.224, "optical_mass_in_electron_masses": 0.44, "unscreened_plasma_energy_eV": 0.933, "states_at_the_fermi_level_per_eV_cm3": 3.6e+21}}, "band_at_the_fermi_surface": {"slope_over_the_undoped_band's": 0.95, "at_each_pair_of_k_points": [0.95, 0.95, 0.95, 0.95], "with_only_the_seven_nearest_put_down_to_the_array": 0.93, "with_the_array's_own_slowing": 0.88, "weight_kept_percent": 87, "on_the_dopant_percent": 3.4, "mostly_in_its_shell": "d", "on_the_replaced_atom_when_undoped_percent": 0.4}, "scattering_potential_for_holes_eV_ang3": 71.0}, "LAK, a meta-GGA made for gaps and bonding": {"k_mesh": "3×3×3, through Γ", "spin": "It was run without spin.", "outcome": "Each dopant gives 1 free hole to the host's valence band, or 2.8×10²⁰ cm⁻³.", "gap_change_eV": -0.062, "conduction_edge": {"shift_eV": 0.015, "weight_kept_percent": 100, "on_the_dopant_percent": 0.7}, "valence_edge": {"shift_eV": 0.077, "weight_kept_percent": 90, "on_the_dopant_percent": 3.3, "split_between": [{"shift_eV": -0.323, "weight_percent": 9}, {"shift_eV": 0.077, "weight_percent": 90}]}, "free_holes": {"with_the_dopant": {"fermi_level_below_the_valence_edge_eV": 0.106, "fermi_level_below_the_conduction_edge_eV": 0.632, "absorption_edge's_rise_eV": 0.143, "optical_mass_in_electron_masses": 0.5, "unscreened_plasma_energy_eV": 0.875}, "undoped_in_a_uniform_background": {"gap_change_eV": 0.002, "fermi_level_below_the_valence_edge_eV": 0.111, "absorption_edge's_rise_eV": 0.213, "optical_mass_in_electron_masses": 0.471, "unscreened_plasma_energy_eV": 0.901}, "undoped_with_rigid_bands": {"fermi_level_below_the_valence_edge_eV": 0.111, "absorption_edge's_rise_eV": 0.211, "optical_mass_in_electron_masses": 0.47, "unscreened_plasma_energy_eV": 0.902, "states_at_the_fermi_level_per_eV_cm3": 3.8e+21}}, "band_at_the_fermi_surface": {"slope_over_the_undoped_band's": 0.94, "at_each_pair_of_k_points": [0.94, 0.94, 0.94, 0.94], "with_only_the_seven_nearest_put_down_to_the_array": 0.92, "with_the_array's_own_slowing": 0.86, "weight_kept_percent": 85, "on_the_dopant_percent": 3.8, "mostly_in_its_shell": "d", "on_the_replaced_atom_when_undoped_percent": 0.4}, "scattering_potential_for_holes_eV_ang3": 71.0}, "no_result": {"HSE06": "It wasn't run in this cell."}}, "run_times": ["PBEsol relaxation of a doped cell in VASP, 6 runs (64 atoms): 239 to 476 s each on 8 vCPUs (AMD EPYC, Intel Xeon).", "r²SCAN relaxation of a doped cell in VASP, 3 runs (64 to 128 atoms): 721 to 3,283 s each on 32 vCPUs (AMD EPYC, Intel Xeon).", "r²SCAN bands of the doped cell in VASP (128 atoms): 4,173 s on 32 vCPUs (Intel Xeon).", "r²SCAN bands of the undoped cell in VASP (128 atoms): 4,623 s on 32 vCPUs (AMD EPYC).", "r²SCAN bands of the undoped cell with carriers in a uniform background in VASP (128 atoms): 4,139 s on 32 vCPUs (AMD EPYC).", "TASK bands of the doped cell in VASP (128 atoms): 2,910 s on 32 vCPUs (Intel Xeon).", "TASK bands of the undoped cell in VASP (128 atoms): 3,340 s on 32 vCPUs (AMD EPYC).", "TASK bands of the undoped cell with carriers in a uniform background in VASP (128 atoms): 4,563 s on 32 vCPUs (AMD EPYC).", "LAK bands of the doped cell in VASP (128 atoms): 3,737 s on 32 vCPUs (AMD EPYC).", "LAK bands of the undoped cell in VASP (128 atoms): 2,325 s on 32 vCPUs (AMD EPYC).", "LAK bands of the undoped cell with carriers in a uniform background in VASP (128 atoms): 3,383 s on 32 vCPUs (AMD EPYC).", "r²SCAN stress of the doped cell in VASP (128 atoms): 4,107 s on 32 vCPUs (AMD EPYC).", "r²SCAN stress of the undoped cell in VASP (128 atoms): 3,291 s on 32 vCPUs (AMD EPYC)."]}